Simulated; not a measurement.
{"formula": "K2Pu2I2Cl5", "space_group": "I4/mmm", "property": "relaxed structure and formation energy", "method": {"name": "r²SCAN+rVV10", "program": "dft", "known_error": "On compounds of Pa to Cm in our tests, with or without rVV10, it missed over 50 measured formation enthalpies by 0.07 to 0.08 eV per atom and 147 volumes by 2.2% on average."}, "notes": ["A learned potential took the relaxation's first steps, and DFT finished it. No distortion of lower symmetry was looked for, except any that an order of spins or orbitals brings, so the crystal may be unstable against one.", "The values with spin–orbit coupling rest on a further run, with no atom moved and the spins started along c. All the others leave it out. With Pa to Cm we haven't tested the coupling's effect on the formation energy against measurement, and it can differ much between functionals and between programs.", "The hull is built from a list of measured and predicted phases of these elements, in the same method. Most of those were relaxed by a learned potential and then loosely by DFT, which in a few left the potential's cell as it was.", "In our tests the cohesive energies of Th to Cm missed by up to 1 eV per atom.", "The density takes Pu's mass number as 244.", "The states at the Fermi level are averaged over about 0.1 eV.", "A label such as Cl1 counts that element's sites, in the structure's order.", "The formation energy is relative to bcc K, distorted δ-Pu (not its usual form, antiferromagnetic in r²SCAN+rVV10, unlike the real metal), solid I₂ and Cl₂ molecules.", "Our list of phases has no other structure of this formula, so none was compared.", "A partly filled 5f shell has several states in r²SCAN, and a calculation can end in one that is up to 0.1 eV per atom above the lowest, with another gap and another ranking of the magnetic orders. In our tests, r²SCAN's volumes for metals with moments on plutonium ran from 6% too small to 10% too large. In our tests, r²SCAN put plutonium's dihalides, Pu₂Cl₅ and Pu₂Br₅ 50 to 150 meV per atom below mixtures of the metal and the trihalide. That is doubtful, since a study of the phase diagram of Pu and PuCl₃ found no lower chloride (Los Alamos report LADC-5728).", "The moments on plutonium are the spins alone, without the orbital moment, which opposes the spin and is usually as large or larger. The real moments on plutonium, and their order, may be quite different, and in many such metals they vanish. With five 5f electrons plutonium's real moment is about 1 μB at most, and with six it is zero, so a larger spin here doesn't mean a larger real moment.", "Plutonium has no stable isotope, so this crystal is radioactive.", "DFT can miss strong correlation in the 5f bands of plutonium, so the real states at the Fermi level may be quite different.", "Without a U, r²SCAN+rVV10 can turn an insulating oxide or halide with moments into a metal.", "r²SCAN+rVV10 can give a metal moments that are too large, or that the real one lacks, and can choose the wrong order."], "caution": "Some of these results are doubtful; see the notes after them.", "values": {"formation_energy_eV_per_atom": -2.106, "energy_above_hull_meV_per_atom": 103, "cohesive_energy_eV_per_atom": 3.81, "band_gap_eV": 0.0, "states_at_fermi_level_per_eV_per_atom": 0.56, "unenhanced_sommerfeld_coefficient_mJ_per_K2_per_mol_of_atoms": 1.33, "density_g_per_cm3": 3.81, "volume_Å3_per_atom": 39.54, "magnetic_order": "antiferromagnetic", "kind_of_order_is_decided_in_this_method": false, "net_moment_μB_per_formula_unit": 0.0, "formation_energy_with_spin_orbit_eV_per_atom": -2.058, "band_gap_with_spin_orbit_eV": 0.0, "states_at_fermi_level_with_spin_orbit_per_eV_per_atom": 0.59, "dimensions_of_bonding": 3, "is_polar": false, "nearest_neighbours_Å": {"Pu–Cl": 2.74, "Pu–I": 3.18, "K–Cl": 3.42}, "neighbours": {"K": "4 Cl at 3.42 Å and 5 I (1 at 3.48 and 4 at 3.95 Å)", "Pu": "5 Cl (1 at 2.74 and 4 at 2.76 Å) and 1 I at 3.18 Å [PuCl₅I octahedron, angles 83 to 97°]", "I": "1 Pu at 3.18 Å and 5 K (1 at 3.48 and 4 at 3.95 Å)", "Cl1": "2 Pu at 2.74 Å (180° apart)", "Cl2": "2 Pu at 2.76 Å (166° apart) and 2 K at 3.42 Å"}, "lowest_mixture_of_other_formulas": [{"formula": "Pu2Cl5", "space_group": "C2/c", "share_of_atoms": 0.636, "formation_energy_eV_per_atom": -2.505, "structure_is_from": "OQMD"}, {"formula": "KI", "space_group": "Fm-3m", "share_of_atoms": 0.364, "formation_energy_eV_per_atom": -1.693, "structure_is_from": "the Materials Project"}], "energy_above_that_mixture_meV_per_atom": 103}, "structure": {"cell": {"a": 5.47, "c": 29.075}, "sites": [["K", "4e", 0, 0, 0.3235], ["Pu", "4e", 0, 0, 0.0942], ["I", "4e", 0, 0, 0.2036], ["Cl", "2a", 0, 0, 0], ["Cl", "8g", 0, 0.5, 0.1059]], "relaxed_in": "r²SCAN+rVV10", "before_relaxation": {"source": "a calculated one from the Alexandria database", "space_group": "I4/mmm", "cell": {"a": 5.493, "c": 29.496}, "sites": [["K", "4e", 0, 0, 0.3227], ["Pu", "4e", 0, 0, 0.0926], ["I", "4e", 0, 0, 0.2014], ["Cl", "2a", 0, 0, 0], ["Cl", "8g", 0, 0.5, 0.1031]]}}, "notes_on_the_results": {"notes": ["Through its 1 I and 5 Cl, Pu shares corners with 5 Pu (Pu–Cl–Pu 166 to 180°). That count leaves out K.", "The magnetic order is undecided, since the lowest states are too close to rank with confidence.", "The starting structure's symmetry leaves electrons in a partly filled degenerate level, so strains that split it were tried too, and led to this state.", "Spin–orbit coupling, which the search of orders leaves out, splits an f shell's levels by itself, so the real crystal may gain nothing by distorting.", "A distortion to a lower symmetry shifts atoms by up to 0.01 Å, which is averaged out in the structure that is given."]}, "run_times": {"relaxation_and_ground_state": ["The learned potential PET-OMat, first guess at the structure, which DFT may not use (11 atoms): 10 s on 4 vCPUs (AMD EPYC).", "r²SCAN+rVV10 single point, 10 runs (11 atoms, spin-polarised): from 51 s (25 k-points, light settings) to 2.4 min (49 k-points, light settings) on 4 vCPUs (Intel Xeon), summing to 13 min.", "r²SCAN+rVV10 single point, 12 runs (spin-polarised): from 38 s to 2.7 min (both of those: 22 atoms, 32 k-points, light settings) on 16 vCPUs, summing to 18 min.", "r²SCAN+rVV10 relaxation, 4 runs (11 atoms, spin-polarised): from 37 s (243 k-points, 2 steps) to 5.2 min (96 k-points, 9 steps) on 16 vCPUs, summing to 9.8 min.", "r²SCAN+rVV10 relaxation, 2 runs (22 atoms, spin-polarised): 14 min (60 k-points, 5 steps) and 15 min (120 k-points, 2 steps) on 32 vCPUs (Intel Xeon).", "r²SCAN+rVV10 relaxation, with its SCF unconverged, 2 runs (22 atoms, spin-polarised): 5.9 min (60 k-points) and 11 min (120 k-points) on 16 vCPUs (Intel Xeon).", "r²SCAN+rVV10 single point with band energies (11 atoms, 200 k-points, bands at 115 k-points, spin-polarised): 3.9 min on 16 vCPUs (Intel Xeon).", "r²SCAN+rVV10 single point with density of states (11 atoms, 49 k-points, 392-point k-mesh for the density of states, spin-polarised): 2.1 min on 16 vCPUs (Intel Xeon).", "r²SCAN+rVV10+SOC single point with density of states (11 atoms, 49 k-points, 392-point k-mesh for the density of states): 4.0 min on 16 vCPUs (AMD EPYC).", "Together these used 31 vCPU-hours."]}}